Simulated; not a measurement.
{"property": "formation energy and charge levels of a defect in a 2D semiconductor or insulator", "host": "monolayer MoSe₂ (2H)", "formula": "MoSe2", "defect": "a vacancy on a site of Se beside a vacancy on a site of Se across the layer", "symbol": "v_Se–v_Se(across)", "series": ["Atoms on a site of Se, beside a vacancy on a site of Se across the layer, in monolayer MoSe₂, with what is put in changing", "Monolayers with a vacancy on the site of an anion beside a vacancy on the site of an anion across the layer, with the host changing"], "method": "Plane-wave PAW DFT in our DFT code, on a free-standing monolayer that repeats only in its plane, with no symmetry and no vibrations. r²SCAN+rVV10 made 57 rough relaxations in a cell of 48 sites at one k-point, from different sites, remade bonds, random moves and net spins, and from the lowest neutral shapes among 120 relaxations in the learned potential PET-MAD and in another. r²SCAN+rVV10 relaxed the lowest few at each charge in the main cell of 108 sites at Γ, and HSE06, which has no dispersion here, relaxed the lowest few of those, and each charge's shape at the next. r²SCAN+rVV10 also tried HSE06's lowest. rev-vdW-DF2 relaxed only r²SCAN+rVV10's lowest, or failing that HSE06's. Each of these three functionals has its own lattice, which is held. Forces were brought under 0.025 eV/Å. The charges from −2 to +2 were tried. The screened hybrid is a single point on HSE06's structure. It is r²SCAN with a share of exact exchange that follows the sheet's calculated screening, from 6% at short range to 100% at long range. Spin–orbit coupling is only in the values that name it, which are single points with any moment along the normal. Each listed charge's lowest state in the main cell was tested by our DFT code's search for lower electronic states. A charged cell is corrected to a lone defect by our own form of the dielectric-slab correction (after Komsa and others, Phys. Rev. X 4, 031044), with r²SCAN+rVV10's static polarisabilities and the far atoms' potentials.", "lab_check_and_known_error": "This kind missed its lab check for levels, sites and ionisation energies, and passed it for the type of doping. The levels were measured by tunnelling in Mo and W dichalcogenides on substrates, while these sheets are free, and are themselves uncertain by 0.1 to 0.35 eV. With spin–orbit shifts added, HSE06's one-electron levels missed 21 measured depths by 0.30 eV on average (14% of the gap, against a mark of 10%), mostly by being shallower, and ordered 87% of clearly different pairs rightly. Its charge transition levels missed 12 by 0.29 eV (15%), the screened hybrid's by 0.27 (14%), and both ordered only 55% rightly. HSE06 had the measured type of doping in 24 of 26 cases, and the site, shape or spin in 10 of 14, some of them measured on thicker crystals, and two hosts' ionisation energies missed by 3% on average. Before doubtful measurements were set aside those were 25 of 29, 10 of 15 and, for three hosts, 6%. No formation energy was checked against a measurement. In r²SCAN+rVV10, and mostly in Mo and W dichalcogenides, a cell about twice as large moved formation energies and levels by 0.02 eV on average (under 1% of the mean energy or gap), though a shallow carrier's can move by 0.2. In that functional VASP repeated 49 formation energies to 0.02 eV on average (0.7% of their mean size), and 99 levels to under 0.01 eV (0.3% of the gap). In 59 cases from across this kind, a search with three times the starts found an HSE06 state that was over 0.1 eV lower (4% of a typical gap) at 10 of 195 charges, by up to 0.85 eV, though at none in a Mo or W dichalcogenide.", "definitions": "A defect counts as named while its guests stay near their sites and no other atom leaves its own by most of a bond. Other defects of the same atoms, such as swaps, weren't searched in full. Charge transition levels are thermodynamic, between the lowest shapes and spins found at each charge, and include the weakly screened energy of charging a sheet in vacuum. Of the band gaps, only the screened hybrid's and G₀W₀'s have that energy too, so a level just beyond another method's edge (a negative depth) can be inside a free sheet's gap. The screened hybrid's depths can be a few tenths of an eV too large, as its gap is mostly wider than G₀W₀'s and lacks spin–orbit coupling. A substrate or a dielectric would narrow the gap, and make donors and acceptors shallower. A carrier spreads over the cell if its mean weight on the outer half of the atoms is over 60% of that on all. A charge that is only such a carrier isn't counted, and a method that doesn't hold a charge has no value for its levels. A defect that is positive at mid-gap acts as a donor, and one that is negative as an acceptor, while a neutral one may still be a deep trap. There two charges are given where a level lies within 0.1 eV, and a neutral defect's spread carrier counts as given up. The screening length is 2π times the in-plane polarisability. One-electron levels are Kohn–Sham eigenvalues above that method's valence band, aligned by the far atoms with no charge correction. They're among the ten bands on either side of the last filled one, less those that spread over the cell. Without spin or spin–orbit coupling each holds two electrons. HSE06's solid reservoirs have r²SCAN+rVV10's cells, which are scaled to its own minimum unless they hold layers, chains or molecules. In a limit that is rich in one of the host's elements, the monolayer sets the other's, and no further compound is considered. A method in which the monolayer is unstable against its elements has no such limits. Heights count from the bent sheet, and nearest atoms are in Å from the defect's middle, with z along the normal. Moments are Hirshfeld's. A small v is a vacancy.", "notes": ["At the charge +2, r²SCAN+rVV10 didn't hold a further hole at the defect.", "At the charge +1, r²SCAN+rVV10 didn't hold a further hole at the defect.", "In HSE06 the level to the charge -2 lies well inside the conduction band, and isn't listed."], "host_values": {"lattice_constants_Å": {"HSE06": [3.281], "r²SCAN+rVV10": [3.304], "rev-vdW-DF2": [3.304]}, "bonds_in_HSE06_Å": {"Mo–Se": [2.51]}, "band_gap_eV": {"HSE06": 1.98, "screened hybrid": 2.44, "r²SCAN+rVV10": 1.57, "rev-vdW-DF2": 1.49, "r²SCAN+rVV10 with spin–orbit coupling": 1.46, "G₀W₀ from r²SCAN, on HSE06's structure": 2.18}, "valence_band_from_the_vacuum_eV": {"HSE06": -5.72, "screened hybrid": -5.99, "r²SCAN+rVV10": -5.58, "rev-vdW-DF2": -5.53, "r²SCAN+rVV10 with spin–orbit coupling": -5.48}, "static_screening_length_in_r²SCAN+rVV10_Å": 49.5, "carriers_trapped_by_the_perfect_sheet": {"about": "In the same cells and methods, the sheet with no defect was searched for a pair of holes or of electrons that traps itself, from joined atoms and broken bonds, and in HSE06 for a single carrier, from a few distortions. A positive depth means that they are lower trapped than in the band, and a negative one that the state is metastable. No barrier to trapping was calculated, and none of this was checked against a measurement.", "states": [{"carriers": "an electron", "structure_in_HSE06": "No bond is made or broken. The largest moment is 0.53 μB, on Mo.", "transition": "(0/-1)", "below_the_conduction_band_eV": {"HSE06": -0.29, "screened hybrid": -0.07}}]}, "formation_energy_eV_per_formula_unit": {"HSE06": -2.31, "r²SCAN+rVV10": -2.05, "rev-vdW-DF2": -1.85}}, "formation_energy_when_neutral_eV": {"from solid Se (P3_121)": {"HSE06": 5.39, "r²SCAN+rVV10": 5.35, "rev-vdW-DF2": 4.97}, "Mo-rich": {"HSE06": 3.08, "r²SCAN+rVV10": 3.31, "rev-vdW-DF2": 3.12}, "Se-rich": {"HSE06": 5.39, "r²SCAN+rVV10": 5.35, "rev-vdW-DF2": 4.97}}, "energy_to_part_it_into_its_two_neutral_defects_eV": {"HSE06": 0.34, "r²SCAN+rVV10": 0.38, "rev-vdW-DF2": 0.36}, "charge_with_the_Fermi_level_at_mid_gap": {"HSE06": "0", "screened hybrid": "0", "r²SCAN+rVV10": "0", "rev-vdW-DF2": "0"}, "charges_stable_within_the_gap": {"HSE06": [0, -1], "screened hybrid": [0, -1]}, "charge_transition_levels": [{"transition": "(0/-1)", "from_the_vacuum_eV": {"HSE06": -4.25, "screened hybrid": -4.25, "r²SCAN+rVV10": -4.28, "rev-vdW-DF2": -4.23, "r²SCAN+rVV10 with spin–orbit coupling": -4.27}, "above_the_valence_band_eV": {"HSE06": 1.47, "screened hybrid": 1.74, "r²SCAN+rVV10": 1.3, "rev-vdW-DF2": 1.31, "r²SCAN+rVV10 with spin–orbit coupling": 1.21}, "below_the_conduction_band_eV": {"HSE06": 0.51, "screened hybrid": 0.7, "r²SCAN+rVV10": 0.27, "rev-vdW-DF2": 0.19, "r²SCAN+rVV10 with spin–orbit coupling": 0.25}}], "agreement_of_the_methods": "HSE06, r²SCAN+rVV10 and rev-vdW-DF2 agree on the sign of the formation energy from the elements, and span 0.42 eV, or 8% of the largest. HSE06, screened hybrid, r²SCAN+rVV10 and rev-vdW-DF2 agree on its charge at mid-gap. From the vacuum, the 4 functionals' (0/-1) levels span 0.05 eV, or 3% of HSE06's gap.", "states": [{"charge": 0, "method": "HSE06", "net_spin_μB": 0, "structure": "A site of Se is empty, and around it Mo–Mo is 2.80 Å, against 3.28 Å in the perfect sheet. A site of Se is empty, and around it Mo–Mo is 2.80 Å, against 3.28 Å in the perfect sheet. The two sites are 3.30 Å apart, one above the other. Of the host's atoms, these have drawn together: Mo–Mo from 3.28 to 2.80 Å (×3).", "one_electron_levels_in_the_gap_eV": {"HSE06": ["1.60 (×2): empty, 70% on Mo, 30% on Se"], "r²SCAN+rVV10 with spin–orbit coupling": ["1.04 (×2): empty", "1.10 (×2): empty"]}, "nearest_atoms": ["Mo 1.40 0.81 0.00", "Mo 0.00 -1.62 0.00", "Mo -1.40 0.81 0.00", "Se 1.58 2.70 -1.64", "Se 3.13 0.02 -1.64", "Se 1.58 2.70 1.64", "Se -1.58 2.70 1.64", "Se -1.58 2.70 -1.64", "Se 1.55 -2.72 1.64", "Se 1.55 -2.72 -1.64", "Se 3.13 0.02 1.64", "Se -3.13 0.02 -1.64", "Se -3.13 0.02 1.64", "Se -1.55 -2.72 1.64", "Se -1.55 -2.72 -1.64"]}, {"charge": -1, "method": "HSE06", "net_spin_μB": 1, "structure": "A site of Se is empty, and around it Mo–Mo is 2.75 (×2) and 2.97 Å, against 3.28 Å in the perfect sheet. A site of Se is empty, and around it Mo–Mo is 2.75 (×2) and 2.97 Å, against 3.28 Å in the perfect sheet. The two sites are 3.30 Å apart, one above the other. Of the host's atoms, these have drawn together: Mo–Mo from 3.28 to 2.75 Å (×2).", "largest_moments_μB": ["Mo 0.54", "Mo 0.54", "Mo -0.16", "Mo -0.11"], "one_electron_levels_in_the_gap_eV": {"HSE06": ["0.70: up, filled, 69% on Mo, 31% on Se", "1.82: down, empty, 67% on Mo, 33% on Se"], "r²SCAN+rVV10 with spin–orbit coupling": ["0.74: filled", "1.29: empty"]}, "charge_correction_eV": 0.73, "nearest_atoms": ["Mo 1.35 0.78 0.00", "Mo 0.10 -1.66 0.00", "Mo -1.39 0.92 0.00", "Se 3.11 0.00 -1.64", "Se 3.11 0.00 1.64", "Se 1.56 2.70 1.64", "Se 1.56 2.70 -1.64", "Se -3.12 0.03 -1.63", "Se -1.53 -2.72 1.63", "Se -1.53 -2.72 -1.63", "Se -3.12 0.03 1.63", "Se -1.60 2.76 1.66", "Se -1.60 2.76 -1.66", "Se 1.59 -2.76 1.66", "Se 1.59 -2.76 -1.66"]}], "run_times": ["r²SCAN+rVV10 single point in our DFT code (48 atoms): 16 s on 4 vCPUs (AMD EPYC).", "r²SCAN+rVV10 rough relaxations of the search, up to eight in turn, in our DFT code, 13 runs (46 atoms): 25 to 1,916 s each on 4 vCPUs (AMD EPYC, Intel Xeon).", "relaxations with a learned potential, and not DFT (46 atoms): 6 s on one shared H100.", "relaxations with the learned potential PET-MAD, and not DFT (46 atoms): 68 s on 16 vCPUs (AMD EPYC).", "r²SCAN+rVV10 single point in our DFT code, 5 runs (106 to 108 atoms): 34 to 113 s each on 16 vCPUs (AMD EPYC, Intel Xeon).", "r²SCAN+rVV10 relaxation in our DFT code, 8 runs (106 atoms): 51 to 181 s each on 16 vCPUs (AMD EPYC).", "HSE06 single point in our DFT code (108 atoms): 18 s on one H200.", "HSE06 relaxation in our DFT code, 7 runs (106 atoms): 12 to 35 s each on one H200.", "HSE06 relaxation in our DFT code (106 atoms): 12 s on one H100.", "HSE06 search for a lower electronic state in our DFT code, 3 runs (106 atoms): 40 to 71 s each on one H200.", "r²SCAN+rVV10 search for a lower electronic state in our DFT code, 3 runs (106 atoms): 264 to 424 s each on 16 vCPUs (AMD EPYC).", "screened hybrid single point in our DFT code (108 atoms): 23 s on one H200.", "screened hybrid single point with a search for a lower electronic state in our DFT code, 3 runs (106 atoms): 48 to 107 s each on one H200.", "rev-vdW-DF2 single point in our DFT code (108 atoms): 30 s on 16 vCPUs (AMD EPYC).", "rev-vdW-DF2 relaxation with a search for a lower electronic state in our DFT code, 3 runs (106 atoms): 55 to 190 s each on 16 vCPUs (AMD EPYC).", "r²SCAN+rVV10 spin–orbit single point in our DFT code (108 atoms): 14 s on one H200.", "r²SCAN+rVV10 spin–orbit single point with a search for a lower electronic state in our DFT code, 2 runs (106 atoms): 21 s each on one H200.", "r²SCAN+rVV10 spin–orbit single point with a search for a lower electronic state in our DFT code (106 atoms): 51 s on one H100."]}